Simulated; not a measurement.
{"formula": "Ba2AlSbSe5", "space_group": "Cmc2_1", "property": "point defect", "of": {"defect": "Al vacancy"}, "method": {"name": "r²SCAN+rVV10 supercell at one k-point, searched from several starting structures in PBEsol, corrected for its size, and set against HSE06's band edges", "program": "VASP 6.6.1, with our DFT code for the band edges and the permittivity, and pydefect 0.10.1 for the correction", "known_error": "This sort of defect wasn't checked systematically, but donors' levels deeper than 0.1 eV were 0.4 eV from measured ones on average, and anion vacancies' 0.6 eV, and localised holes were up to 0.8 eV too deep; formation energies were 0.5 eV off for Schottky and Frenkel pairs, nearly all in halides, and a like calculation of neutral oxygen vacancies was 0.8 eV off."}, "notes": ["Charges from +3 to −3 were calculated, in a supercell of 54 atoms whose images lie 11.2 Å apart. There, at one mean-value k-point, away from Γ, VASP relaxed 46 defect structures with PBEsol, and then, with r²SCAN+rVV10, the best at each charge that the defect held. A relaxation stops, often at its first step in the second functional, once it is predicted to gain under 4 meV more in the first or 8 meV in the second, and that gain is counted. One that runs out of steps may have up to 50 meV left. The size correction (after Kumagai and Oba) uses a static permittivity of 16 to over 200 by axis.", "At a charge of −1 or above, the vacancy's holes can bond the anions around it in many ways. So further starting structures brought those anions together, or moved one towards the empty site. The most promising new structures, if any, were also relaxed in r²SCAN+rVV10, and count where it finds them clearly lower. A still lower one isn't ruled out.", "The remaining notes are on the crystal's structure and ground state.", "The gap in r²SCAN+rVV10 is typically 20 to 30% too narrow, by our tests."], "caution": "Some of these results are doubtful; see the notes after them.", "structure": {"cell": {"a": 4.199, "b": 18.597, "c": 13.451}, "sites": [["Ba", "4a", 0, 0.1157, 0], ["Ba", "4a", 0, 0.1297, 0.3587], ["Al", "4a", 0, 0.4472, 0.2663], ["Sb", "4a", 0, 0.2039, 0.6548], ["Se", "4a", 0, 0.0251, 0.6747], ["Se", "4a", 0, 0.291, 0.0149], ["Se", "4a", 0, 0.3207, 0.3102], ["Se", "4a", 0, 0.3435, 0.6776], ["Se", "4a", 0, 0.494, 0.9211]], "relaxed_in": "r²SCAN+rVV10", "starting_structure": "a calculated one from the Alexandria database"}, "values": {"host_band_gap_eV": 1.92, "stable_charges": [1, -2, -3], "further_charges_may_be_stable": true, "transition_levels": [{"charges": "+1/-2", "above_valence_band_eV": 0.59, "below_conduction_band_eV": 1.33}, {"charges": "-2/-3", "above_valence_band_eV": 0.69, "below_conduction_band_eV": 1.23, "kind": "hole localised at the defect"}], "formation_energy_with_fermi_level_at_valence_band_top_eV": {"+1": 0.71, "-1": 1.97, "-2": 2.49, "-3": 3.18}, "formation_energy_with_fermi_level_in_mid_gap_eV": 0.31, "growth_for_these_energies": {"favours_the_defect": "most", "chemical_potentials_from_elements_at_0_K_eV": {"Al": -2.39}, "in_equilibrium_with": ["the phases into which the crystal would decompose, in its place", "solid Ba₅Al₂Se₈ (structure by analogy)", "solid BaAl₂Se₄ from the Materials Project", "solid BaSb₂Se₄ from the Materials Project", "solid Ba₄Sb₄Se₁₁ from the Materials Project"]}, "opposite_growth": {"chemical_potentials_from_elements_at_0_K_eV": {"Al": -2.0}, "in_equilibrium_with": ["the phases into which the crystal would decompose, in its place", "elemental Sb", "solid BaAl₂Se₄ from the Materials Project", "solid BaSb₂Se₄ from the Materials Project"], "adds_to_formation_energy_eV": 0.39}, "unpaired_electrons": {"+1": 0, "-2": 1, "-3": 0}, "capture_of_a_carrier": {"charge_before": -2, "captures": "electron", "zero_phonon_line_eV": 1.23, "relaxation_energy_eV": 0.47, "mean_phonon_energy_meV": 15, "huang_rhys_factor": 31.6, "classical_barrier_to_nonradiative_capture_eV": 0.31, "emission_peak_if_radiative_eV": 0.76, "emission_width_at_300_K_eV": 0.37}}, "ground_state": {"method": "r²SCAN+rVV10", "program": "our DFT code", "energy_above_hull_meV_per_atom": 13, "magnetic_order": "none"}, "notes_on_the_results": {"notes": ["Aligned by the mean electrostatic potential, HSE06's valence-band top lies 0.21 eV below r²SCAN+rVV10's, and its conduction-band bottom 0.13 eV above r²SCAN+rVV10's, whose gap is 1.58 eV with the supercell's settings. These values leave out spin–orbit coupling, which narrows the ground state's gap by 0.07 eV. Unless it is said below, a deep level stays put while those edges move, so its depth changes by that edge's shift.", "The level (+1/−2) is where those two charges cross, but the charge 0 may be stable between them, since its hole might trap itself in so polar a crystal, and no distortion that would trap it was calculated. The charge of +1 may not be stable at all, since the state at a charge of 0 may lie lower. At the level (−2/−3) the hole is localised on a single Se (one with 4 Ba neighbours). Its energy is taken from the orbital that it empties, in the distorted cell with that orbital filled, since r²SCAN would spread it out, and moves with the valence-band top from r²SCAN to HSE06.", "At a charge of −3, its 4 nearest Se (at first 2.35 to 2.49 Å away) move about 0.25 Å outwards. At a charge of +1, one Se atom nearby moves 2.8 Å, into the empty site, and then has 3 Se at 2.38 to 2.67 Å. At a charge of −2 the defect has the localised hole. 72% of its orbital is on one Se. The Se's 4 bonds to Ba, of 3.08 to 3.12 Å, lengthen by between 0.09 and 0.12 Å. The Se moves 0.31 Å relative to those neighbours.", "At a charge of −1 it or the atoms near it can rearrange, but the best such structure that was found misses being stable by 0.07 eV where it comes nearest: its 4 nearest Se (at first 2.35 to 2.49 Å away) move by up to 0.4 Å outwards and 0.6 Å inwards, and two Se have formed a bond of 2.40 Å.", "These energies put the crystal 13 meV per atom above its competing phases of other formulas, which is within the functional's error, so it is taken as level with them, which narrows the chemical potentials' range or fixes them.", "At a charge of −2 the defect can capture an electron from the conduction-band bottom, which frees 1.23 eV. The atoms then move, by 4.8 amu^½ Å in mass-weighted distance, and give 0.47 eV to phonons, so the emission peaks at 0.76 eV. Of that relaxation, 0.22 eV is the correction for the cell's size, mostly for the ions' polarisation beyond it. The motion and its forces are only those within the cell. By the forces that set off that motion, the phonons' mean energy is 15 meV, and so the Huang–Rhys factor is 32. That makes the band 0.20 eV wide at half its height in the cold, and 0.37 eV at 300 K. The two states' parabolas cross 0.31 eV up, which is the classical barrier to capture without light. Any error in HSE06's gap passes into these energies. Stiff modes rule the phonons' mean energy, so the Huang–Rhys factor is a lower bound. In our tests in GaN, this method's emission peaks were 0.15 to 0.9 eV too low.", "These further numbers aren't settled. States at a charge of +3 and 0 aren't counted, since this method can't put a further, loosely held hole on the same footing as the trapped first one. If they are counted, then by r²SCAN+rVV10's own states, at +3, +2, +1, 0, −1, −2 and −3, without the trapped one, (+3/+1) lies 0.05 eV above the valence-band top, the metastable (0/−1) lies 0.13 eV above the valence-band top and (+1/−3) lies 0.62 eV above the valence-band top.", "Whether the perfect crystal traps a hole as deeply isn't known.", "With the Fermi level less than 0.86 eV below the conduction-band bottom its energy is below zero, so it would form until it had pushed the Fermi level back.", "At a charge of +1 it has in effect become Se on Al's site beside a vacancy of Se. No barrier to that change was calculated, so a plain vacancy may persist, with other levels. Only the nearest neighbours are listed, so longer bonds may be left out."]}, "run_times": {"this_property": ["Our DFT code, r²SCAN single point, 2 runs (18 atoms): 19 s (20 k-points) and 67 s (80 k-points) on 4 vCPUs (AMD EPYC).", "Our DFT code, r²SCAN single point with band energies (18 atoms, 20 k-points, bands at 54 k-points): 28 s on 16 vCPUs (AMD EPYC).", "Our DFT code, r²SCAN single point with band energies, 2 runs (18 atoms, 20 k-points): 30 s (bands at 10 k-points) and 34 s (bands at 13 k-points) on 4 vCPUs (AMD EPYC).", "Our DFT code, HSE06 single point with band energies (18 atoms, 20 k-points, bands at 3 k-points): 4.2 min on 16 vCPUs (Intel Xeon).", "Our DFT code, r²SCAN single point with band energies (18 atoms, 60 k-points, bands at 4 k-points): 44 s on 4 vCPUs (Intel Xeon).", "Our DFT code, r²SCAN DFPT Γ-point phonons, permittivity and Born charges with their ground state (18 atoms, 40 k-points, further k-points of its own for the field's response): 2.8 min on 16 vCPUs (Intel Xeon).", "Our DFT code, r²SCAN DFPT Γ-point phonons with their ground state (18 atoms, 120 k-points): 4.5 min on 16 vCPUs (Intel Xeon).", "pydefect, finite-size charge corrections, 56 runs: 2 to 17 s each on 4 vCPUs (AMD EPYC), summing to 4.1 min.", "Its runs, timed or not, include those on the perfect crystal, and any on an element, but not those behind its hull of competing phases."]}}